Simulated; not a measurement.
{"formula": "Y3C2", "space_group": "R-3m", "property": "surface energy and work function", "of": {"face": "(0 0 0 1)", "termination": "Y, with C at 1.14 Å beneath it as cut"}, "method": {"name": "r²SCAN+rVV10 on a slab", "program": "dft", "known_error": "In our r²SCAN tests, work functions were 0.2 eV too low on average and up to 0.7 (37 faces of 16 crystals), and five elements' mean surface energies within 21% of measurement; compounds' are untested."}, "notes": ["The surface stress is rough: in our test on one face of a metal, it went from 0.8 to 1.9 N/m with the mesh and the thickness.", "Layers, chains or molecules can stay where the learned potential left them, with forces under the limit, so the outer atoms' moves are unsure.", "The cut breaks no bond between nearest neighbours.", "The slab is bare and stoichiometric. A learned potential (PET-OMat) chose its cut and starting positions, from which r²SCAN+rVV10 relaxed it. A reconstruction may have been missed, and no other thickness was tried."], "caution": "The crystal's structure or ground state is in some doubt; see the notes after the results.", "structure": {"cell": {"a": 3.62, "c": 28.055}, "sites": [["Y", "3a", 0, 0, 0], ["Y", "6c", 0, 0, 0.236], ["C", "6c", 0, 0, 0.3901]], "relaxed_in": "r²SCAN+rVV10", "starting_structure": "a calculated one from the Alexandria database", "slab": {"atoms": 10, "thickness_A": 18.7, "surface_cell": {"a": 3.62, "b": 3.62, "gamma": 120.0}}}, "values": {"surface_energy_J_per_m2": 0.65, "cleavage_energy_meV_per_A2": 81.3, "work_function_eV": 3.69, "tensile_surface_stress_averaged_over_directions_N_per_m": -0.2, "outer_atoms_move_out_from_slab_middle_A": {"Y": -0.04}}, "ground_state": {"method": "r²SCAN+rVV10", "program": "dft", "energy_above_hull_meV_per_atom": 21, "magnetic_order": "none"}, "notes_on_the_results": {"notes": ["The remaining notes are on the crystal's structure and ground state.", "Another structure of this formula, one from Alexandria in space group P-3m1, lies 8 meV per atom below the crystal."]}, "run_times": {"this_property": ["The learned potential PET-OMat, first guess at the structure, which DFT may not use (5 atoms): 11 s on 4 vCPUs (AMD EPYC).", "The learned potential PET-OMat, screening and relaxations of candidate slabs (at most 112 atoms, 13 faces): 2.1 min on 16 vCPUs (AMD EPYC).", "r²SCAN+rVV10 relaxation in a fixed cell (10 atoms, 100 k-points, cell with vacuum, 5 steps): 7 s on 16 vCPUs (Intel Xeon).", "r²SCAN+rVV10 single point, 2 runs: 14 s (10 atoms, 225 k-points, cell with vacuum) and 29 s (5 atoms, 1,575 k-points) on 4 vCPUs (AMD EPYC).", "Together these used 39 vCPU-minutes."]}}